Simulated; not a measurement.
{"formula": "Fe2B", "space_group": "I4/mcm", "property": "dilute substitutional solute", "of": {"solute": "Hf", "on_the_site_of": "Fe"}, "method": {"name": "r²SCAN supercell, relaxed in a fixed cell and corrected for its strain", "program": "dft", "known_error": "In pure non-magnetic metals, plain r²SCAN missed 22 measured heats of solution by 0.13 eV on average and up to 0.5, 32 changes of volume by 0.6 Å³ and up to 3.8, with transition metals' the worst, and 18 bindings with a vacancy by 0.07 eV and up to 0.2, and all three heats at saturation were 0.3 to 0.7 eV too high; no compound was checked; no magnet was checked in this functional."}, "notes": ["One atom of Hf took the place of one of Fe in a ferromagnetic supercell of 96 atoms that repeats every 10.2 Å, and the atoms were relaxed in the fixed cell.", "No site between the atoms was calculated. Each relaxation kept its starting symmetry, so a lower form with less would have been missed. Zero-point motion and the entropy of vibrations are left out.", "The remaining notes are on the crystal's structure and ground state.", "r²SCAN can give a metal moments that are too large, or that the real one lacks, and can choose the wrong order."], "caution": "The crystal's structure or ground state is in some doubt; see the notes after the results.", "structure": {"cell": {"a": 5.09, "c": 4.238}, "sites": [["Fe", "8h", 0.1675, 0.6675, 0], ["B", "4a", 0, 0, 0.25]], "relaxed_in": "r²SCAN", "starting_structure": "a measured one from the Crystallography Open Database"}, "values": {"replaces": "Fe", "heat_of_solution_from_its_element_eV": 0.8, "chemical_potential_of_the_replaced_atom_for_that_heat_from_its_element_eV": -0.19, "heat_of_solution_at_saturation_eV": 2.74, "change_of_volume_Å3_per_solute_atom": 9.0, "solute_moment_μB": -0.2}, "ground_state": {"method": "r²SCAN", "program": "dft", "energy_above_hull_meV_per_atom": 0, "magnetic_order": "ferromagnetic"}, "notes_on_the_results": {"notes": ["Its heat of solution on Fe is 0.80 eV, counted from hcp Hf (space group P6_3/mmc). That is for the growth of the host that favours the solute most, with a chemical potential, counted from the element at 0 K, of −0.19 eV for Fe, in equilibrium with solid Fe₃B₂ from OQMD. At saturation the heat on Fe is 2.74 eV, with chemical potentials, counted from the elements at 0 K, of −1.75 eV for Hf and 0.00 eV for Fe, in equilibrium with elemental Fe and solid HfB₂ from the Materials Project. The higher that is, the less dissolves there. The other elements' sites weren't calculated, and may be cheaper.", "Relaxing moves the nearest atoms: 4 B by 0.19 Å outwards on average; 3 Fe by 0.10 Å outwards on average. By the cell's stress and the host's bulk modulus, each atom of Hf would swell the crystal by 9.0 Å³, or 99% of a mean atom's volume. For the fixed cell's strain, 0.04 eV has been taken off its energy there. For so large a misfit, larger cells changed the heats by up to 0.2 eV in our tests. The Hf has a moment of 0.21 μB, against the host's. It changes the crystal's net moment by −5.01 μB.", "The remaining notes are on the crystal's structure and ground state.", "Learned potentials relaxed some other structures of this formula and put them higher, and DFT didn't calculate them, so one may still be lower."]}, "run_times": {"this_property": ["Choice of a supercell: 2 s on 16 vCPUs (Intel Xeon).", "r²SCAN single point, 3 runs (6 atoms, 3,200 k-points, spin-polarised): 48 to 65 s each on 16 vCPUs, summing to 2.7 min.", "r²SCAN single point (96 atoms, 200 k-points, spin-polarised): 5.0 min on 32 vCPUs (AMD EPYC).", "r²SCAN relaxation in a fixed cell, 2 runs (96 atoms, 16 k-points, spin-polarised): 2.1 min (4 steps) and 3.0 min (6 steps) on 16 vCPUs.", "Together these used 4.8 vCPU-hours.", "Its runs, timed or not, include those on the perfect crystal, but not any shared ones behind its elements' energies and its competing phases."]}}